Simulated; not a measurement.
{"formula": "Mn2GaC", "space_group": "R-3m", "property": "altermagnetism and spin splitting", "method": {"name": "r²SCAN", "program": "dft", "known_error": "Its classing of a given order agreed with a second analysis for all 137 antiferromagnets in our tests, so it is as sure as the calculated order and structure."}, "notes": ["The remaining notes are on the crystal's structure and ground state.", "r²SCAN can give a metal moments that are too large, or that the real one lacks, and can choose the wrong order."], "caution": "The crystal's structure or ground state is in some doubt; see the notes after the results.", "values": {"is_altermagnet": false, "largest_spin_moment_within_a_sphere_μB": 2.35}, "measured": ["Measured on Mn2GaC (P63/mmc): ordered moment 1.51 μB (film, 150 nm, for Mn, 300 K, neutron diffraction)."], "structure": {"cell": {"a": 2.871, "c": 19.019}, "sites": [["Mn", "6c", 0, 0, 0.2232], ["Ga", "3a", 0, 0, 0], ["C", "3b", 0, 0, 0.5]], "relaxed_in": "r²SCAN", "starting_structure": "a calculated one from the Alexandria database"}, "ground_state": {"method": "r²SCAN", "program": "dft", "energy_above_hull_meV_per_atom": 28, "magnetic_order": "antiferromagnetic"}, "notes_on_the_results": {"notes": ["In the calculated order, spins are parallel out to 3.95 Å, and opposed in all of the Mn–Mn pairs at 4.50 Å and in none at 4.88 Å. The real crystal's pattern can be another.", "It isn't an altermagnet, since a translation takes one spin's atoms to the other's, which makes the two spins' bands the same at every k-point. None of the orders that were searched is one.", "The remaining notes are on the crystal's structure and ground state.", "The crystal lies 28 meV per atom above another structure of this formula, one built by analogy with a form of Cr₂GaC, in space group P6_3/mmc."]}}